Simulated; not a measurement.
{"what": "The least recoil energy that knocks Si off a surface, as in sputtering and in the ion step of plasma atomic layer etching", "surface": "bare Si(111), with adatoms and rest atoms (2×2)", "kick": "It's given to the Si atom, along the outward normal.", "series": "Other records change the material, its ending, the modifier, its coverage, the kicked atoms or the angle.", "method": "Born–Oppenheimer molecular dynamics in plane-wave PAW DFT, with r²SCAN in VASP, a cutoff of 400 eV and no dipole correction. It has a shifted 2×2 mesh, Gaussian smearing of 0.08 eV, whose free energy it follows, and the PAW files H and Si.", "search": "The kicked atoms are given one common velocity, and the rest start still, at 0 K. Velocity Verlet moves them on VASP's forces, with no thermostat and a time step that keeps each move under about 0.1 Å. As bonds stretch, the electrons are solved again from spin-polarised starts, and a lower state is taken. A trial near the threshold then goes back to about where that state became the lower. The energy that it still gains is added to the outward motion of the kicked atoms and their ligands. A trial ends once the leading atom has turned back, or has come clear, with whatever it carries, by 2.5 Å more than the covalent radii's sum and at least 4 Å, or by 0.8 Å less once it's over the whole slab and pulled by under 0.2 eV/Å. One that does neither in 1.6 ps or 700 steps, or that nears the slab's next image, counts as not leaving. One that is clear counts as leaving if it has energy to spare. That is its kinetic energy along the normal, less the binding that remains and the numerical drift of the total energy, of which a hot molecule, or one with atoms that weren't kicked, is charged only its rise's share. The binding comes from the slab and the fragment calculated apart, each neutral and as it stands. Kicks are tried until one that takes it off and one that doesn't lie within 6%. That assumes that a stronger kick never does less, which can fail where the atom runs into others or can take them with it. Where that seemed likely, a weaker kick was tried too.", "limits": "This is one site and one direction, and counts only the first flight. What leaves is taken to be neutral, and the electrons stay in their lowest state that was found. Their total spin is free to change, which a real flight may be too quick for, and would then cost more. There are no vibrations, which would spread the threshold, and no spin–orbit coupling, which would lower it for a heavy open-shell atom. It isn't the ion energy at which sputtering begins, since an ion passes on only part of its energy, and that has to be turned outwards.", "check_against_measurements": "Three thresholds in r²SCAN were checked against electron-beam damage. A threshold's largest part is the energy to free an atom, which was checked by 24 elements' cohesive energies, without zero-point or spin–orbit terms. In r²SCAN those are a mean of 0.36 eV (6%) off, and the differences between elements 0.51 eV (25%), of which 94% have the right sign. The three thresholds meet the marks that were set beforehand, but those differences miss theirs, of 20%, so a comparison between elemental solids is rough. Si's own cohesive energy is 4.67 eV, 0.2% over its sublimation enthalpy at 298 K (CODATA, 1989).", "slab": "H₁₂Si₇₅, over 154 Å². The slab was cut from the bulk crystal, with 3 bilayers, adatoms on T4 sites and an H-capped back. The lowest bilayer and its H are held. The (2×2) pattern is a model of the real face's larger 7×7 reconstruction. Its lattice is r²SCAN+rVV10's, from our DFT code. Its free atoms were relaxed in r²SCAN in VASP, to a largest force of 0.03 eV/Å.", "threshold_in_r²SCAN": {"eV": 6.72, "between_eV": [6.603, 6.834], "found": "as the middle of those two kicks, to within 1.7%", "the_Si_leaves_just_above_it_as": "Si", "ratio_to_the_frozen_removal_energy": 1.12}, "the_kicked_atoms": {"about": "In r²SCAN, before the kick. Bonds are judged by distance, up to 1.25 times the covalent radii's sum, but none is counted between a compound's cations, and only one for an H on a non-metal.", "kicked_mass_Da": 28.1, "depth_of_the_Si_under_the_highest_atom_Å": 0.0, "bonds_to_the_rest_Å": {"Si–Si": [2.39, 2.47, 2.47, 2.47]}, "the_slab's_gap_on_these_k_points_eV": 0.8}, "frozen_removal_energy": {"about": "The energy to take the kicked atoms far away with every atom frozen, theirs and the slab's, as single points on the r²SCAN structure. The slab and the free atoms are each neutral, and each the lowest that a few starting spins led to. The other methods start from r²SCAN's electronic states, and only rVV10 has long-range dispersion. Nothing relaxes, so it's more than a desorption energy.", "eV": {"r²SCAN": 6.0, "r²SCAN+rVV10": 6.14, "PBEsol": 6.43, "RPBE": 5.61, "HSE06": 6.1}, "the_methods": "agree that it costs energy", "spread_eV": 0.82, "spread_%_of_r²SCAN's": 13.7, "moments_in_r²SCAN_μB": {"free Si": 2, "the slab that is left": 2.0}}, "trials_in_r²SCAN": [{"kick_eV": 6.603, "outcome": "the Si turned back", "after_fs": 175, "steps_calculated": 59, "highest_rise_Å": 3.1, "gained_by_changes_of_spin_state_eV": 0.03, "drift_of_the_total_energy_%_of_the_kick": -0.2}, {"kick_eV": 6.834, "outcome": "Si leaves", "after_fs": 99, "steps_calculated": 41, "highest_rise_Å": 3.36, "kinetic_energy_along_the_normal_eV": 0.42, "binding_that_remains_eV": 0.22, "spare_eV": 0.22, "gained_by_changes_of_spin_state_eV": 0.03, "drift_of_the_total_energy_%_of_the_kick": -0.3}, {"kick_eV": 7.073, "outcome": "Si leaves", "after_fs": 85, "steps_calculated": 39, "highest_rise_Å": 3.28, "kinetic_energy_along_the_normal_eV": 0.77, "binding_that_remains_eV": 0.19, "spare_eV": 0.59, "gained_by_changes_of_spin_state_eV": 0.03, "drift_of_the_total_energy_%_of_the_kick": -0.2}, {"kick_eV": 7.577, "outcome": "Si leaves", "after_fs": 70, "steps_calculated": 38, "highest_rise_Å": 3.2, "kinetic_energy_along_the_normal_eV": 1.41, "binding_that_remains_eV": 0.2, "spare_eV": 1.22, "gained_by_changes_of_spin_state_eV": 0.03, "drift_of_the_total_energy_%_of_the_kick": -0.1}, {"kick_eV": 8.694, "outcome": "Si leaves", "after_fs": 57, "steps_calculated": 49, "highest_rise_Å": 3.12, "kinetic_energy_along_the_normal_eV": 2.65, "binding_that_remains_eV": 0.19, "spare_eV": 2.43, "gained_by_changes_of_spin_state_eV": 0.08, "drift_of_the_total_energy_%_of_the_kick": 0.2}], "the_slowest_flight_that_left": {"about": "In r²SCAN, after the kick of 6.834 eV. The rise, the kinetic energy and the pull are along the normal, for the centre of mass of the kicked atoms with any ligands that hung on them, less any that have broken away. Their moment is that within the PAW spheres, which hold only part of it.", "columns": ["fs", "rise_Å", "kinetic_energy_eV", "the_cell's_potential_energy_eV", "pull_back_eV_per_Å", "moment_μB"], "rows": [[8.04, 0.54, 5.83, 1.0, 3.04, 0.0], [17.19, 1.07, 4.09, 2.62, 3.27, 0.09], [26.39, 1.51, 2.69, 3.84, 3.0, 0.13], [40.66, 2.04, 1.49, 4.76, 1.55, 0.47], [59.53, 2.56, 0.89, 5.08, 0.83, 0.52], [82.85, 3.07, 0.55, 5.41, 0.58, 0.55]], "hardest_pull_eV_per_Å": 3.46, "at_a_rise_of_Å": 0.98, "as_Si_comes_clear": {"angle_from_the_normal_deg": 7, "kinetic_energy_of_its_sideways_motion_eV": 0.01, "kinetic_energy_of_the_slab_eV": 0.75, "largest_move_of_an_atom_of_the_slab_Å": 0.93}}, "least_energy_of_a_particle_that_could_give_the_kick": {"about": "By the kinematics of one elastic head-on collision, from the r²SCAN threshold. They hold only for one direct hit from behind the atom, as by an electron that has crossed a thin foil, and aren't thresholds for a plasma's ions.", "an_ion_eV": {"He": 15.4, "Ne": 6.9, "Ar": 6.93, "Kr": 8.93, "Xe": 11.6}, "an_electron_keV": 79.8}, "tests_of_the_method": {"The frozen removal energy in r²SCAN on a Γ-centred 3×3 mesh": {"eV": 5.99, "difference_eV": -0.01, "difference_%": -0.1}}, "structure": {"about": "In Å, with atoms counted from 0.", "cell": [[13.315, 0.0, 0.0], [-6.657, 11.531, 0.0], [0.0, 0.0, 23.7]], "symbols": ["Si", "Si", "Si", "Si", "Si", "Si", "Si", "Si", "Si", "Si", "Si", "Si", "Si", "Si", "Si", "Si", "Si", "Si", "Si", "Si", "Si", "Si", "Si", "Si", "Si", "Si", "Si", "Si", "Si", "Si", "Si", "Si", "Si", "Si", "Si", "Si", "Si", "Si", "Si", "Si", "Si", "Si", "Si", "Si", "Si", "Si", "Si", "Si", "Si", "Si", "Si", "Si", "Si", "Si", "Si", "Si", "Si", "Si", "Si", "Si", "Si", "Si", "Si", "Si", "Si", "Si", "Si", "Si", "Si", "Si", "Si", "Si", "Si", "Si", "Si", "H", "H", "H", "H", "H", "H", "H", "H", "H", "H", "H", "H"], "positions": [[2.219, 0.0, 3.497], [2.219, 3.844, 3.497], [-1.11, 5.766, 3.497], [-1.11, 9.609, 3.497], [5.548, 1.922, 3.497], [2.219, 7.687, 3.497], [8.877, 0.0, 3.497], [8.877, 3.844, 3.497], [5.548, 5.766, 3.497], [5.548, 9.609, 3.497], [-1.11, 1.922, 3.497], [-4.438, 7.687, 3.497], [0.0, 0.0, 4.282], [0.0, 3.844, 4.282], [-3.329, 5.766, 4.282], [-3.329, 9.609, 4.282], [3.329, 1.922, 4.282], [0.0, 7.687, 4.282], [6.658, 0.0, 4.282], [6.658, 3.844, 4.282], [3.329, 5.766, 4.282], [3.329, 9.609, 4.282], [9.986, 1.922, 4.282], [6.658, 7.687, 4.282], [-3.364, 9.671, 6.626], [3.294, 1.863, 6.626], [0.001, 3.845, 6.666], [0.071, 7.688, 6.626], [6.658, 0.001, 6.666], [3.294, 5.827, 6.626], [3.294, 9.549, 6.626], [9.952, 1.984, 6.626], [6.729, 3.845, 6.625], [6.658, 7.688, 6.666], [0.071, 0.001, 6.626], [9.952, 5.706, 6.626], [7.76, 9.597, 7.516], [1.102, 1.936, 7.516], [-2.203, 3.845, 7.516], [-2.218, 7.689, 7.066], [4.454, 0.001, 7.516], [1.103, 5.753, 7.516], [1.102, 9.623, 7.516], [7.76, 1.909, 7.516], [4.44, 3.845, 7.066], [4.454, 7.688, 7.517], [11.096, 0.001, 7.066], [7.76, 5.78, 7.516], [-2.219, 7.688, 9.334], [4.296, 0.001, 9.92], [1.181, 1.8, 9.921], [1.181, 5.89, 9.921], [1.182, 9.486, 9.92], [4.436, 3.845, 9.334], [4.296, 7.688, 9.921], [11.097, 0.0, 9.334], [7.838, 2.046, 9.92], [7.838, 5.643, 9.92], [-5.476, 9.733, 9.921], [10.954, 3.845, 9.92], [-4.33, 7.688, 10.447], [2.219, 0.001, 11.028], [12.151, 1.829, 10.447], [-1.163, 5.86, 10.447], [-1.163, 9.516, 10.447], [2.327, 3.844, 10.447], [2.219, 7.688, 11.03], [8.985, 0.0, 10.446], [5.494, 2.016, 10.447], [5.494, 5.672, 10.447], [5.494, 9.703, 10.447], [8.877, 3.844, 11.027], [-2.219, 7.688, 11.728], [4.44, 3.844, 11.729], [11.095, 0.001, 11.728], [2.221, 0.004, 2.0], [2.236, 3.848, 2.002], [-1.115, 5.782, 2.002], [-1.116, 9.598, 2.002], [5.542, 1.939, 2.002], [2.221, 7.691, 2.0], [8.894, 0.004, 2.002], [8.879, 3.847, 2.0], [5.541, 5.754, 2.002], [5.542, 9.626, 2.002], [12.199, 1.91, 2.002], [-4.421, 7.691, 2.002]], "held_atoms": [0, 1, 2, 3, 4, 5, 6, 7, 8, 9, 10, 11, 12, 13, 14, 15, 16, 17, 18, 19, 20, 21, 22, 23, 75, 76, 77, 78, 79, 80, 81, 82, 83, 84, 85, 86], "kicked_atoms": [72], "direction_of_the_kick": [0, 0, 1], "moves_of_over_0.2_Å_by_the_end_of_the_trial_at_6.834_eV": {"Si 39": [0.01, 0.0, 0.68], "Si 48": [-0.02, -0.03, 0.93], "Si 60": [-0.21, 0.01, 0.49], "Si 61": [0.0, -0.05, -0.32], "Si 63": [0.12, -0.18, 0.47], "Si 64": [0.12, 0.19, 0.22], "Si 66": [-0.04, -0.02, -0.27], "Si 71": [0.02, 0.04, -0.45], "Si 72": [-0.03, -0.05, 3.36]}}, "run_times": ["r²SCAN relaxation in VASP (87 atoms): 392 s on 32 vCPUs (AMD EPYC).", "single point in VASP (r²SCAN), 8 runs (86 to 87 atoms): 133 to 1,459 s each on 32 vCPUs (AMD EPYC, Intel Xeon).", "single points of a free atom or molecule in VASP, in several spin states (r²SCAN) (1 atoms): 33 s on 16 vCPUs (AMD EPYC).", "a leg of a r²SCAN trajectory in VASP, 14 runs (87 atoms): 2,823 to 6,094 s each on 32 vCPUs (AMD EPYC, Intel Xeon).", "single points in VASP (r²SCAN, r²SCAN+rVV10, PBEsol, RPBE), 2 runs (86 to 87 atoms): 216 to 541 s each on 32 vCPUs (AMD EPYC).", "single points of a free atom or molecule in VASP, in several spin states (r²SCAN, r²SCAN+rVV10, PBEsol, RPBE) (1 atoms): 51 s on 16 vCPUs (AMD EPYC).", "r²SCAN single point in VASP, with Bader's charges by critic2 (87 atoms): 203 s on 32 vCPUs (AMD EPYC).", "single points in VASP (r²SCAN, HSE06), 2 runs (86 to 87 atoms): 2,081 to 2,918 s each on 32 vCPUs (AMD EPYC, Intel Xeon).", "single points of a free atom or molecule in VASP, in several spin states (r²SCAN, HSE06) (1 atoms): 46 s on 16 vCPUs (AMD EPYC)."]}